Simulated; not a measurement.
{"formula": "LaCuO2", "space_group": "P6_3/mmc", "property": "relaxed structure and formation energy", "method": {"name": "r²SCAN", "program": "dft", "known_error": "On oxides and halides in our tests, it missed measured formation enthalpies by 0.07 eV per atom and volumes by 1% on average. Its competing phases and elements may have used any of our builds. Put on one zero, their energies agreed within 0.13 meV per atom in nine of ten, but about one magnetic run in fifty ended in another state."}, "notes": ["A learned potential took the relaxation's first steps, and DFT finished it. No distortion of lower symmetry was looked for, except any that an order of spins or orbitals brings, so the crystal may be unstable against one.", "The hull is built from a list of measured and predicted phases of these elements, in the same method. Most of those were relaxed by a learned potential and then loosely by DFT, which in a few left the potential's cell as it was.", "In our tests the cohesive energies of 22 transition metals missed by 0.4 eV per atom on average, and a compound carries its elements' errors in proportion.", "The formation energy is relative to double hcp La, fcc Cu and O₂ molecules.", "r²SCAN binds monovalent Cu in oxides too weakly against divalent Cu and the metal, by about 0.1 eV for each Cu atom in our test against measurement. So it makes Cu₂O unstable against CuO and Cu, though the real one is stable.", "r²SCAN puts Cu's and Ag's filled d levels too high, so such a compound's gap is typically 0.8 to 1.5 eV too narrow, and can close."], "structure": {"cell": {"a": 3.851, "c": 11.267}, "sites": [["La", "2a", 0, 0, 0], ["Cu", "2c", "1/3", "2/3", 0.25], ["O", "4f", "1/3", "2/3", 0.0907]], "relaxed_in": "r²SCAN", "before_relaxation": {"source": "a calculated one from the Open Quantum Materials Database", "space_group": "P6_3/mmc", "cell": {"a": 3.792, "c": 11.351}, "sites": [["La", "2a", 0, 0, 0], ["Cu", "2c", "1/3", "2/3", 0.25], ["O", "4f", "1/3", "2/3", 0.0915]]}}, "values": {"formation_energy_eV_per_atom": -2.496, "energy_above_hull_meV_per_atom": 19, "cohesive_energy_eV_per_atom": 5.87, "band_gap_eV": 2.75, "gap_is_direct": false, "least_direct_gap_eV": 2.76, "density_g_per_cm3": 5.38, "volume_Å3_per_atom": 18.09, "magnetic_order": "none", "dimensions_of_bonding": 3, "is_polar": false, "nearest_neighbours_Å": {"Cu–O": 1.79, "La–O": 2.45}, "neighbours": {"La": "6 O at 2.45 Å", "Cu": "2 O at 1.79 Å (180° apart)", "O": "1 Cu at 1.79 Å and 3 La at 2.45 Å"}, "shortest_distances_of_other_pairs_Å": {"La–Cu": 3.59, "La–La": 3.85, "Cu–Cu": 3.85}, "lowest_mixture_of_other_formulas": [{"formula": "La2CuO4", "space_group": "I4/mmm", "share_of_atoms": 0.875, "formation_energy_eV_per_atom": -2.874, "structure_is_from": "the Materials Project"}, {"formula": "Cu", "share_of_atoms": 0.125}], "energy_above_that_mixture_meV_per_atom": 19}, "measured": ["Measured on LaCuO2 (R-3m): volume 18.10 Å³/atom (diffraction)."], "notes_on_the_results": {"notes": ["Through its 6 O, La shares edges with 6 La. That count leaves out Cu.", "Another structure of this formula, a measured one (COD 9008169) in space group R-3m, is level with the crystal, and has nearly the same volume.", "The relaxed crystal is itself among the listed phases, one built by analogy.", "No moments survive from a start with parallel spins.", "The band gap is indirect, from Γ to M. The least direct gap lies at M."]}, "run_times": {"relaxation_and_ground_state": ["The learned potential PET-MAD, first guess at the structure, which DFT may not use (8 atoms): 10 s on 4 vCPUs (Intel Xeon).", "r²SCAN single point, 2 runs (8 atoms): 7 s (72 k-points, spin-polarised) and 8 s (400 k-points) on 4 vCPUs (AMD EPYC).", "r²SCAN relaxation (8 atoms, 72 k-points, 5 steps): 7 s on 4 vCPUs (AMD EPYC).", "r²SCAN single point with band energies, 3 runs (8 atoms, 72 k-points): from 5 s (bands at 14 k-points) to 7 s (bands at 38 k-points) on 4 vCPUs (AMD EPYC), summing to 19 s.", "Together these used 3.4 vCPU-minutes."]}}